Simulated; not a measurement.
{"formula": "KAuP2", "space_group": "C2/c", "property": "Mössbauer parameters", "of": {"nucleus": "197Au"}, "method": {"name": "r²SCAN", "program": "dft", "known_error": "Those of linear gold(I) were 11 to 38% too small, and those of square-planar gold(III) up to 1.9 mm/s off, most of all where the measured one is near zero."}, "notes": ["Spin–orbit coupling is left out, which can move the gradients at and beside Au. In our tests it moved some heavy elements' by next to nothing, and Bi's in Bi₂Se₃ by over half.", "The line was fitted to shifts from −1.47 to +2.45 mm/s, so one outside that range may be further off."], "caution": "The crystal's structure or ground state is in some doubt; see the notes after the results.", "values": {"sites": {"Au": {"isomer_shift_mm_per_s": null, "quadrupole_splitting_mm_per_s": -7.73, "Vzz_1e21_V_per_m2": -72.9, "asymmetry": 0.01, "Vzz_axis": "towards a neighbouring P"}}}, "structure": {"cell": {"a": 6.522, "b": 12.421, "c": 5.799, "beta": 124.48}, "sites": [["K", "4e", 0, 0.185, 0.25], ["Au", "4e", 0, 0.9277, 0.25], ["P", "8f", 0.0592, 0.4195, 0.9694]], "relaxed_in": "r²SCAN", "starting_structure": "a guess, made by putting other elements into another crystal's structure, and relaxing or resizing it with learned potentials"}, "ground_state": {"method": "r²SCAN", "program": "dft", "energy_above_hull_meV_per_atom": 12, "magnetic_order": "none"}, "notes_on_the_results": {"notes": ["The parameters are for atoms at rest. Velocities are for the γ ray of 77.3 keV. The splitting has the sign of eQVzz, for the ground level's tabulated quadrupole moment Q of +547 mb (Stone, IAEA, INDC(NDS)-0833, 2021).", "At Au the isomer shift comes out as +5.37 mm/s.", "By Löwdin's projections in the DFT code, Au's d orbitals hold 9.71 electrons, and dxy + dx²−y² − (dxz + dyz)/2 − dz² is +0.22, with z along the axis of Vzz. These counts move charge from anions to cations, so they compare only between sites with like neighbours, and to about 0.03 electron. A positive imbalance makes Vzz more positive, but uneven p orbitals, which aren't counted, often outweigh it.", "The isomer shift is against a source in Pt, from the density at the nucleus by a straight line that is fitted to the measured shifts of 12 sites. It misses those by nearly a fifth of their range, so the shift isn't given as a value.", "The remaining notes are on the crystal's structure and ground state.", "In r²SCAN, a gap as narrow as this crystal's is often half the real one, or less."]}, "run_times": {"this_property": ["r²SCAN single point with electric field gradients (8 atoms, 180 k-points): 20 s on 4 vCPUs (Intel Xeon).", "r²SCAN single point (8 atoms, 180 k-points): 26 s on 4 vCPUs (Intel Xeon).", "Together these used 3.1 vCPU-minutes."]}}